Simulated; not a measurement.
{"formula": "Mg2FeWO6", "space_group": "P2_1/c", "property": "effective masses", "method": {"name": "r²SCAN+U without spin–orbit coupling or phonons, as the bare bands' conductivity masses, averaged over each edge's carriers at 300 K", "program": "The DFT code and BoltzTraP2 26.3.1"}, "notes": ["A carrier's mass is the harmonic mean over directions.", "The distance to the next band is the least at one k-point, among the states within 0.1 eV of the edge.", "Spin–orbit coupling on its heavy atoms can change the masses markedly.", "The moments are held in their order, which a real crystal may have lost at 300 K. Another order, even of nearly the same energy, can halve or double a heavy mass.", "Values are capped at 50 mₑ. A heavier mass is only rough, and the interpolation's noise can make it far too light.", "These masses can depend strongly on the U, and with the same U two codes differed by a quarter in one of our tests. Real carriers in such a crystal may hop as small polarons, which are left out.", "The remaining notes are on the crystal's structure and ground state.", "In our tests on oxides, the gap in r²SCAN with a U missed measured ones by 0.5 eV on average, and was about as often too wide as too narrow.", "r²SCAN+U can choose the wrong magnetic order, or give one to a crystal that really has none."], "caution": "Some of these results are doubtful; see the notes after them.", "values": {"electron_mass_mₑ": 2.7, "electron_masses_by_direction_mₑ": {"at 10° from [10−1]": 2.0, "at 27° from [101]": 2.8, "along b": 4.1}, "electron_density_of_states_mass_mₑ": 3.0, "effective_density_of_conduction_states_at_300_K_per_cm3": 1.3e+20, "distance_to_the_next_conduction_band_of_its_spin_eV": 0.03, "hole_mass_mₑ": 37, "hole_masses_by_direction_mₑ": {"along b": 24, "at 24° from the normal to the bc plane": 27, "at 5° from [10−1]": "over 50"}, "hole_density_of_states_mass_mₑ": 20, "effective_density_of_valence_states_at_300_K_per_cm3": 2.2e+21, "distance_to_the_next_valence_band_of_its_spin_eV": 0.0}, "structure": {"cell": {"a": 5.136, "b": 5.269, "c": 9.315, "beta": 123.26}, "sites": [["Mg", "4e", 0.2281, 0.0417, 0.7265], ["Fe", "2a", 0, 0, 0], ["W", "2d", 0.5, 0, 0.5], ["O", "4e", 0.147, 0.0982, 0.2771], ["O", "4e", 0.2257, 0.6765, 0.0444], ["O", "4e", 0.438, 0.2051, 0.0984]], "relaxed_in": "r²SCAN+U (U = 2.5 eV on Fe and 3 eV on W)", "starting_structure": "a calculated one from the Materials Project"}, "ground_state": {"method": "r²SCAN+U", "program": "dft", "energy_above_hull_meV_per_atom": 67, "magnetic_order": "antiferromagnetic"}, "notes_on_the_results": {"notes": ["Holes: 24.2 mₑ along b, 27.4 at 24° from the normal to the bc plane and 280 at 5° from [10−1], with a harmonic mean of 36.8. Their density-of-states mass, with all bands and valleys, is 19.5 mₑ. At the edge's own wavevector, the next band of its spin lies 0.07 eV lower. Among the states within 0.1 eV of the edge, that vertical distance falls to zero.", "The magnetic cell is twice as large as the crystal's primitive cell. That folds the bands, so the next band can be the same one, brought from another wavevector.", "The remaining notes are on the crystal's structure and ground state.", "Another structure of this formula, one from the Materials Project in space group P1, lies 37 meV per atom below the crystal.", "The lowest calculated mixture of competing phases rests on the fitted energy of Fe, with which that metal's compounds are usually off by 0.1 eV for each of its atoms, and seldom by over 0.3. Alloys and other metal-rich compounds of Fe are left out in r²SCAN+U, and one of them might lower the mixture."], "on_the_method": {"known_error": "We have no test on magnets or on bands as narrow as its holes', whose masses depend strongly on the functional and the U, and whose real carriers often hop as small polarons."}}, "run_times": {"this_property": ["r²SCAN+U single point with band energies, 6 runs (40 atoms, 96 k-points, spin-polarised): from 40 s (bands at 39 k-points) to 3.3 min (bands at 320 k-points) on 16 vCPUs (AMD EPYC), summing to 11 min.", "BoltzTraP2, band interpolation and Boltzmann transport (40 atoms, 20 bands, 405 irreducible k-points): 8 s on 4 vCPUs (AMD EPYC).", "Together these used 3.0 vCPU-hours."]}}